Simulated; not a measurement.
{"formula": "MgIrAl", "space_group": "P-62m", "property": "electric field gradients and quadrupole couplings", "method": {"name": "r²SCAN", "program": "dft", "known_error": "In our tests on 74 crystals, 83 quadrupole couplings of various elements lay typically 10% from the measured ones, and within 25% four times in five, though small ones can be far off."}, "notes": ["Spin–orbit coupling is left out, which can move the gradients at and beside Ir. In our tests it moved some heavy elements' by next to nothing, and Bi's in Bi₂Se₃ by over half."], "caution": "Some of these results are doubtful; see the notes after them.", "structure": {"cell": {"a": 6.452, "c": 4.054}, "sites": [["Mg", "3f", 0.4224, 0, 0], ["Ir", "1a", 0, 0, 0], ["Ir", "2d", "1/3", "2/3", 0.5], ["Al", "3g", 0.7517, 0, 0.5]], "relaxed_in": "r²SCAN", "starting_structure": "a calculated one from the Alexandria database"}, "values": {"sites": null}, "ground_state": {"method": "r²SCAN", "program": "dft", "energy_above_hull_meV_per_atom": 110, "magnetic_order": "none"}, "notes_on_the_results": {"notes": ["The gradients are for atoms at rest. Vzz is the tensor's principal value of largest size, in 10²¹ V/m², and η its asymmetry. C_Q is the size of eQVzz/h, for ¹⁹¹Ir, which has spin 3/2 and Q = +816 mb (Stone, IAEA, INDC(NDS)-0833, 2021). A site's number counts its element's sites in the structure's order. None is given as a value, since a gradient at Ir didn't settle.", "At Ir1, Vzz = −20.3 along c and η = 0, so ¹⁹¹Ir has C_Q = 401 MHz and its NQR line at 200 MHz.", "The gradient at Ir2 didn't settle, since its Vzz of about +0.43 changes by 0.32 on a coarser mesh of k-points.", "By Löwdin's projections, Ir1's d orbitals hold 8.49 electrons, and dxy + dx²−y² − (dxz + dyz)/2 − dz² is +0.16, with z along the axis of Vzz. These counts move charge from anions to cations, so they compare only between sites with like neighbours, and to about 0.03 electron. A positive imbalance makes Vzz more positive, but uneven p orbitals, which aren't counted, often outweigh it.", "Vzz at other sites: Mg +0.99, Al −1.31.", "At another element's site that isn't called unsure, a coarser mesh of k-points may change the gradient by up to a quarter, or by 0.04 × 10²¹ V/m² where it is small."]}, "run_times": {"this_property": ["r²SCAN single point with electric field gradients (9 atoms, 3,380 k-points, 800 eV cutoff): 67 s on 16 vCPUs (Intel Xeon).", "r²SCAN single point with electric field gradients (9 atoms, 1,600 k-points, 800 eV cutoff): 2.6 min on 4 vCPUs (Intel Xeon).", "r²SCAN single point (9 atoms, 768 k-points): 26 s on 4 vCPUs (Intel Xeon).", "Together these used 30 vCPU-minutes."]}}